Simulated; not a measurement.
{"formula": "HgBeTe2", "space_group": "I-42d", "property": "Seebeck coefficient against doping and temperature", "of": {"carriers": "holes"}, "method": {"name": "Boltzmann equation at a constant relaxation time, on HSE06's bands with spin–orbit coupling, as our own script fitted them to its levels and r²SCAN's", "program": "The DFT code and BoltzTraP2 26.3.1"}, "notes": ["BoltzTraP2 interpolated the bands from 237 k-points that symmetry leaves distinct, and misses further points near the edges by about 1 meV.", "Each mass is that of one parabolic band with as many holes and the same conductivity or Seebeck coefficient.", "The values without an axis are for grains of all orientations side by side.", "While one sign of carrier conducts, the coefficient depends on how the relaxation time changes with energy, and not on its length. The second set of values has scattering in proportion to the density of states, which in doped crystals missed measurements by more, nearly always falling short, and sometimes had the wrong sign.", "The highest power factor is sought among the dopings of 10¹⁷ to 10²¹ per cm³ that give the coefficient the carriers' own sign, and leave the Fermi level within 0.5 eV of the gap.", "Doping only moves the Fermi level in the static crystal's bands, which is crude at 10²¹ per cm³. Phonon drag and polarons are left out, and whether the crystal can be so doped or so heated isn't calculated.", "The remaining notes are on the crystal's structure and ground state.", "The gap in r²SCAN+rVV10 is typically 20 to 30% too narrow, by our tests.", "With spin–orbit coupling a gap in r²SCAN+rVV10 is usually too narrow, so it needn't be nearer the real one than the gap without."], "caution": "Some of these results are doubtful; see the notes after them.", "values": {"net_doping_per_cm3": [1e+18, 1e+19, 1e+20, 1e+21], "seebeck_coefficient_microvolt_per_K": {"300 K": [441, 251, 93, 29], "600 K": [540, 344, 164, 57], "900 K": [601, 404, 217, 83]}, "seebeck_coefficient_with_scattering_by_density_of_states_microvolt_per_K": {"300 K": [361, 184, 55, 7], "600 K": [470, 276, 107, 15], "900 K": [528, 332, 149, 25]}, "seebeck_coefficient_by_axis_microvolt_per_K": {"a": {"300 K": [445, 253, 93, 29], "600 K": [541, 345, 164, 57], "900 K": [601, 404, 216, 82]}, "c": {"300 K": [432, 246, 94, 29], "600 K": [539, 343, 164, 57], "900 K": [601, 404, 217, 84]}}, "conductivity_over_relaxation_time_1e18_per_ohm_m_s": {"300 K": [0.063, 0.63, 6.1, 45], "600 K": [0.06, 0.6, 5.8, 44], "900 K": [0.056, 0.56, 5.4, 42]}, "conductivity_over_relaxation_time_by_axis_1e18_per_ohm_m_s": {"a": {"300 K": [0.062, 0.63, 6.1, 45], "600 K": [0.06, 0.6, 5.8, 44], "900 K": [0.056, 0.56, 5.4, 42]}, "c": {"300 K": [0.065, 0.64, 6.0, 44], "600 K": [0.06, 0.6, 5.7, 43], "900 K": [0.056, 0.55, 5.3, 42]}}, "undoped_seebeck_coefficient_microvolt_per_K": {"900 K": -171}, "undoped_seebeck_coefficient_with_scattering_by_density_of_states_microvolt_per_K": {"900 K": 119}, "undoped_seebeck_coefficient_by_axis_microvolt_per_K": {"a": {"900 K": -343}, "c": {"900 K": 556}}, "undoped_conductivity_over_relaxation_time_1e18_per_ohm_m_s": {"900 K": 0.00035}, "undoped_conductivity_over_relaxation_time_by_axis_1e18_per_ohm_m_s": {"a": {"900 K": 0.00042}, "c": {"900 K": 0.0002}}, "undoped_carriers_of_each_sign_per_cm3": {"900 K": 2700000000000000.0}, "fermi_level_below_the_valence_band_top_eV": {"300 K": [-0.06, 0.01, 0.11, 0.41], "600 K": [-0.18, -0.06, 0.09, 0.4], "900 K": [-0.34, -0.15, 0.05, 0.38]}, "conductivity_mass_in_electron_masses": {"300 K": [0.45, 0.45, 0.46, 0.63], "600 K": [0.47, 0.47, 0.49, 0.65], "900 K": [0.5, 0.51, 0.52, 0.67]}, "seebeck_mass_in_electron_masses": {"300 K": [0.67, 0.68, 0.72, 0.96], "600 K": [0.72, 0.72, 0.75, 0.96], "900 K": [0.77, 0.77, 0.8, 0.97]}, "highest_power_factor_over_relaxation_time_1e10_W_per_m_K2_s": {"300 K": 5.6, "600 K": 16, "900 K": 31}, "doping_at_that_power_factor_per_cm3": {"300 K": 5e+19, "600 K": 2e+20, "900 K": 4e+20}, "seebeck_coefficient_at_that_power_factor_microvolt_per_K": {"300 K": 129, "600 K": 123, "900 K": 120}, "gap_of_these_bands_eV": 1.61}, "structure": {"cell": {"a": 6.127, "c": 11.804}, "sites": [["Hg", "4a", 0, 0, 0], ["Be", "4b", 0, 0, 0.5], ["Te", "8d", 0.3021, 0.25, 0.125]], "relaxed_in": "r²SCAN+rVV10", "starting_structure": "a calculated one from the Alexandria database"}, "ground_state": {"method": "r²SCAN+rVV10", "program": "dft", "energy_above_hull_meV_per_atom": 13, "magnetic_order": "none"}, "notes_on_the_results": {"notes": ["The bands are r²SCAN's, corrected by a fit to HSE06's own levels at 41 k-points. Near the edges the fit misses a point that is left out of it by about 5 meV, on average.", "The bands have a gap of 1.61 eV, against a gap of 1.20 eV in r²SCAN with spin–orbit coupling.", "Within 0.3 eV of their top, the valence bands have maxima at Γ (one valley) and at Γ (one valley, 0.03 eV lower).", "The undoped values hang on the gap, and the coefficient above all on the assumption that electrons and holes have the same relaxation time. At 900 K the two sets disagree even in its sign, so the bands alone don't settle it. At 900 K they hold only for a perfect crystal, since a real one's defects can outnumber so few carriers. At 900 K the coefficient can be tens of μV/K off, since the sums count no state over 18 kT from the Fermi level. At 300 and 600 K the gap is too wide for the sums to give them."], "on_the_method": {"known_error": "In our only tests with gaps over 1 eV in r²SCAN, on three oxides and TiCoSb, whose gaps reach 2.2 eV, it fell short of all 14 measured coefficients, typically by a third."}}, "run_times": {"this_property": ["r²SCAN single point, 2 runs (8 atoms): 9 s (75 k-points) and 15 s (200 k-points) on 4 vCPUs (AMD EPYC).", "r²SCAN single point with band energies, 2 runs (8 atoms, 75 k-points): 14 s (bands at 50 k-points) and 14 s (bands at 19 k-points) on 4 vCPUs (AMD EPYC).", "r²SCAN+SOC single point with band energies, 4 runs (8 atoms, 75 k-points): from 11 s (bands at 16 k-points) to 73 s (bands at 133 k-points) on 16 vCPUs (AMD EPYC), summing to 2.3 min.", "r²SCAN+SOC single point with band energies, 2 runs (8 atoms, 75 k-points): 26 s (bands at 4 k-points) and 28 s (bands at 5 k-points) on 4 vCPUs (AMD EPYC).", "Gaussian-process model of a hybrid's correction to the bands, 3 runs: 1 s each on 4 vCPUs (Intel Xeon), summing to 3 s.", "HSE06+SOC single point with band energies, 2 runs (8 atoms, 16 k-points, light settings): 3.1 min (bands at 16 k-points) and 4.0 min (bands at 20 k-points) on 16 vCPUs (AMD EPYC).", "BoltzTraP2, band interpolation and Boltzmann transport (8 atoms, 12 bands, 237 irreducible k-points): 9 s on 4 vCPUs (Intel Xeon).", "BoltzTraP2, band interpolation and search for valleys (8 atoms, 12 bands, 237 irreducible k-points): 9 s on 4 vCPUs (Intel Xeon).", "Together these used 2.7 vCPU-hours."]}}